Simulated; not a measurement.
{"formula": "Zr10In3Sb3", "space_group": "P-62m", "property": "optical response and colour of a metal", "method": {"name": "r²SCAN", "program": "dft", "known_error": "In our tests on 21 metals, its reflectance near 633 nm missed the measured one by 4 percentage points in the median, but by 19 to 28 in copper, TiN and AuAl₂, and in an earlier test by 38 in VN."}, "notes": ["The spectrum is that of independent particles, without local fields or spin–orbit coupling. The free electrons' damping isn't calculated, but taken as 0.1 eV. The transitions between bands are smeared by 0.1 eV, and their lifetimes, which would smooth peaks and dips, are left out.", "A reflectance is a flat surface's at normal incidence, and the colour is that of its mirror reflection in daylight. They and ε are means over polarisations. The film is free-standing and has that mean ε, and the sunlight is AM1.5G. The sphere is far smaller than the wavelength, and a value for a range is a mean over photon energy.", "The lowest plasmon is taken as the first energy at which ε₁ rises through zero with an ε₂ under 2, or under 5 if that zero is sharp. The strongest peak of energy loss can lie far higher. Over 8 eV ε₁ often grazes zero, so the plasmon can be many eV wide, and another zero could have counted. Its energy hasn't been tested against measurement."], "values": {"unscreened_plasma_energy_of_free_electrons_eV": 2.29, "least_unscreened_plasma_energy_over_polarisations_eV": 1.9, "polarisation_of_plasmon_and_onset": "along c", "lowest_plasmon_eV": 16.08, "interband_onset_eV": null, "reflectance_percent": {"450 nm": 43, "550 nm": 55, "633 nm": 54, "650 nm": 54}, "permittivity_at_633_nm": {"ε1": 2.3, "ε2": 22}, "interband_ε2": {"0.5 eV": 44, "0.75 eV": 33, "1 eV": 27, "1.25 eV": 27, "1.5 eV": 25, "2 eV": 21, "3 eV": 11, "5 eV": 11}, "colour_CIELAB": {"L*": 78, "a*": -5, "b*": 10, "C*": 11}, "sunlight_absorbed_by_an_opaque_piece_percent": 47, "daylight_through_a_10_nm_film_percent": 23, "width_of_hyperbolic_range_eV": 0.0, "absorption_of_a_small_sphere_in_water_um2_per_um3": {"400 to 700 nm": 17, "700 to 1350 nm": 4.6}, "mean_interband_ε2_from_800_to_2500_nm": 30}, "structure": {"cell": {"a": 8.512, "c": 5.782}, "sites": [["Zr", "3f", 0.2483, 0, 0], ["Zr", "3g", 0.753, 0, 0.5], ["Zr", "4h", "1/3", "2/3", 0.2494], ["In", "3f", 0.6093, 0, 0], ["Sb", "3g", 0.3917, 0, 0.5]], "relaxed_in": "r²SCAN", "starting_structure": "a calculated one, made by putting other elements into a structure from the Materials Project or the Crystallography Open Database and relaxing it with the learned potential PET-OMat"}, "ground_state": {"method": "r²SCAN", "program": "dft", "energy_above_hull_meV_per_atom": 4, "magnetic_order": "none"}, "notes_on_the_results": {"notes": ["The free electrons' plasma energy is 2.29 eV (1.9 across c and 2.9 along c). The plasmon is given for light polarised along c, where the crystal conducts best. That polarisation's ε₁ first rises through zero at 0.93 eV, but with an ε₂ of 30 that is too damped to count as a plasmon. The lowest zero that is sharp, or has little loss, is the plasmon at 16.08 eV.", "For light polarised along c, the ε₂ of the transitions between bands is already over 1 at 0.3 eV, the lowest energy that is looked at, so no onset is given. A clear window, in which it stays under 1 just above the plasmon, is looked for only where the plasmon lies under 5 eV.", "At 633 nm, by axis, ε is 4.3 + 21i across c and −1.8 + 23i along c. Depending on the polarisation, it reflects 52% across c and 58% along c, a contrast of 6 points.", "The absorption of a small sphere of it in water has no strong, clear peak between 0.5 and 5 eV, but rises to 44 μm² per μm³ by 5 eV. The sphere's plasmon needs ε₁ near −3.5 and a small ε₂.", "From 0.44 eV to 0.93 eV, ε₁ is negative for one polarisation and positive for another, and that is the widest of several such stretches. But to count as hyperbolic it has to be larger in size than ε₂ in both, and no such range is 0.05 eV wide. Within that stretch it comes nearest at 0.72 eV, where ε is 17 + 33i across c and −18 + 42i along c."]}, "run_times": {"this_property": ["r²SCAN single point with independent-particle optics (16 atoms, 200 k-points, 255 bands, k·p interpolation between the k-points): 3.6 min on 4 vCPUs (AMD EPYC)."]}}